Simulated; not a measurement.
{"formula": "Ag3SnTe3", "space_group": "R-3", "property": "Bader charges", "method": {"name": "r²SCAN+rVV10, with Bader's analysis of the density", "program": "our DFT code", "known_error": "In our tests on over 100 crystals, our DFT code's and VASP's mean charges of an element differed by 0.01 e in the median, and by about 0.3 e at most, in perchlorates, where our DFT code's match a calculation with all the electrons."}, "notes": ["A Bader charge is not an oxidation state: in a salt it's usually smaller, and in an alloy it also counts how the atoms share the space.", "Our own script averages the atoms' charges, and gives any maximum of the density on a bond between two like atoms of a non-metal or metalloid to those atoms.", "Electrons between the atoms, as in an electride, count as an atom's unless the density has a maximum there.", "The values leave out spin–orbit coupling.", "The remaining notes are on the crystal's structure and ground state.", "r²SCAN+rVV10 puts Cu's and Ag's filled d levels too high, so such a compound's gap is typically 0.6 to 1.1 eV too narrow, and can close."], "values": {"mean_charges_e": {"Ag": 0.14, "Sn": 0.79, "Te": -0.4}, "mean_basin_volumes_Å3": {"Ag": 21.2, "Sn": 23.0, "Te": 34.0}}, "structure": {"cell": {"a": 7.584, "c": 22.692}, "sites": [["Ag", "18f", 0.0074, 0.3622, 0.3652], ["Sn", "6c", 0, 0, 0.167], ["Te", "18f", 0.0015, 0.6811, 0.4265]], "relaxed_in": "r²SCAN+rVV10", "starting_structure": "a calculated one from the Alexandria database"}, "ground_state": {"method": "r²SCAN+rVV10", "program": "our DFT code", "energy_above_hull_meV_per_atom": 45, "magnetic_order": "none"}, "run_times": {"this_property": ["Our DFT code, r²SCAN+rVV10 single point with Bader charges (14 atoms, 245 k-points): 28 s on 16 vCPUs (Intel Xeon)."]}}